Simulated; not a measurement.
{"formula": "YPtSn3", "space_group": "Cmmm", "property": "plasma frequency and Fermi velocity", "method": {"name": "r²SCAN", "program": "The DFT code and BoltzTraP2 26.3.1", "known_error": "In our tests on 28 metals, its plasma frequencies missed the measured ones by 13% in the median and were mostly too high, most of all in the magnets Fe and FeSn, at 1.7 and 2.6 times the measured."}, "notes": ["BoltzTraP2 interpolated the bands from 398 irreducible k-points. The sums over the Fermi surface are at 300 K, without spin–orbit coupling. The plasma frequency is Drude's, unscreened. All electrons are taken to have one mean free path λ, which isn't calculated. Correlations that make electrons heavier are left out.", "The remaining notes are on the crystal's structure and ground state.", "r²SCAN puts grey tin, the reference for Sn, about 0.1 eV per atom too far below white tin, the metal (against the real difference in Mehl et al., arXiv:2010.07168). So a metal's formation energy can be about 0.1 eV too high for each Sn atom, as our fit to measured intermetallics also finds, with a wide scatter. That changes its energy above the hull only where elemental Sn is a competing phase."], "structure": {"cell": {"a": 4.585, "b": 24.437, "c": 4.434}, "sites": [["Y", "4i", 0, 0.1657, 0], ["Pt", "4j", 0, 0.3843, 0.5], ["Sn", "4i", 0, 0.4421, 0], ["Sn", "4j", 0, 0.0589, 0.5], ["Sn", "4j", 0, 0.2805, 0.5]], "relaxed_in": "r²SCAN", "starting_structure": "a guess, made by putting other elements into a known structure and scaling its cell"}, "values": {"plasma_frequency_eV": 3.9, "rms_fermi_velocity_1e5_m_per_s": 7.62, "resistivity_times_mean_free_path_1e-16_ohm_m2": 26.1, "lowest_plasma_frequency_eV": 1.88, "highest_plasma_frequency_eV": 4.86, "resistivity_times_mean_free_path_along_best_axis_1e-16_ohm_m2": 16.5, "resistivity_times_mean_free_path_along_worst_axis_1e-16_ohm_m2": 100}, "ground_state": {"method": "r²SCAN", "program": "dft", "energy_above_hull_meV_per_atom": 123, "magnetic_order": "none"}, "notes_on_the_results": {"notes": ["The plasma frequency is 4.86 eV along a, 4.30 along c and 1.88 along b, with a root mean square of 3.90. On their own k-mesh, these sums have 0.25 states per eV and atom at the Fermi level.", "The resistivity times λ is 16.5 × 10⁻¹⁶ Ω m² along a, 22.5 along c and 100 along b, with a harmonic mean of 26.1."]}, "run_times": {"this_property": ["r²SCAN single point with band energies, 5 runs (10 atoms, 243 k-points): from 9 s (bands at 68 k-points) to 40 s (bands at 320 k-points) on 16 vCPUs, summing to 85 s.", "BoltzTraP2, band interpolation and Boltzmann transport, 3 runs (10 atoms, 5 bands): from 3 s (68 irreducible k-points) to 4 s (398 irreducible k-points) on 4 vCPUs (Intel Xeon), summing to 11 s.", "Together these used 23 vCPU-minutes."]}}